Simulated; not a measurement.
{"material": "amorphous SiO₂/largely crystalline HfO₂ with an oxide layer of 75% Y and 25% B", "family": "dipole layers between amorphous silica and largely crystalline hafnia", "design": {"dopant": "Y", "codopant": "B", "share": 25}, "added_cations_1e14_per_cm2": {"B": 1.81, "Y": 5.44}, "method": "Learned potentials made this structure. NEP89 quenched the two films, and PET-MAD relaxed them, and then, with every mass set to 25 u, melted the middle of the stack at 5000 K, held it at 3200 K for 4.5 ps, cooled it to 1400 K in 9 ps and then to 100 K, and relaxed it. r²SCAN at 500 eV (PAW, Γ point, dipole correction) then relaxed it for up to 12 steps, towards 0.12 eV/Å. Atoms tagged 0 stayed where the potentials put them, and those tagged 2 moved as one body. The undoped stacks' and crystalline oxides' values were calculated beforehand in the DFT code, with the same PAW files. A threshold shift is the vacuum step of a blank, which is the same stack with a layer of HfO₂, less this stack's.", "check_against_measurements": "This method missed its check: for six elements, differences between mean shifts were 0.32 V off, where 0.25 was allowed and predicting no change gives 0.44. That supports a large change's direction, and not its size. The other quantities are unchecked. No measured shift was compared for B. Measured with Y alone, in other stacks: −0.14 V for 0.1 nm of its oxide, and −0.22 V for 0.7 nm (Zheng et al., IEEE Transactions on Electron Devices, 2022).", "limits": "There is no silicon channel, gate metal or fixed charge, and the layer was put at the interface by hand. The potentials have no explicit long-range electrostatics. PET-MAD's energies favour large dipoles more than r²SCAN's do, so it probably exaggerates differences between layers. The slab's free faces can set its gap. The melt's height is fixed by an assumed volume for each oxide, which the added thickness mostly repeats.", "note": "This is one small glass. Its step scatters from glass to glass by 0.6 to 1.2 V, depending on the layer, so only the mean of many is a prediction. A state's shares are as the DFT code divides it among the atoms, and another division would give other shares.", "zero_of_the_shifts": "The blank only adds HfO₂ to HfO₂, which should shift nothing, yet its vacuum step lies 0.26 ± 0.05 V from that of the stack with no layer, for an unknown cause. So the zero of these shifts is unsure by about that much, and those from the blank were mostly more negative than the measured ones.", "threshold_shift_of_all_cells_V": {"mean": -0.289, "standard_error": 0.069, "cells": 127, "mean_from_the_stack_with_no_layer": -0.021}, "r2SCAN": {"vacuum_step_hafnia_less_silica_eV": -1.427, "slab_gap_eV": 3.594, "highest_filled_state_shares": {"Si": 0.01, "O": 0.94, "Hf": 0.01, "Y": 0.03, "B": 0.02}, "lowest_empty_state_shares": {"Si": 0.0, "O": 0.39, "Hf": 0.61, "Y": 0.0, "B": 0.0}, "threshold_shift_V": -0.1, "largest_force_left_eV_per_angstrom": 0.079, "dopants": {"B": {"effective_coordination_number": 2.97, "oxygen_bond_angstrom": 1.385, "share_of_its_oxygens_on_Si": 0.17, "share_of_its_oxygens_on_Hf": 0.5}, "Y": {"effective_coordination_number": 5.54, "oxygen_bond_angstrom": 2.274, "share_of_its_oxygens_on_Si": 0.28, "share_of_its_oxygens_on_Hf": 0.68}}, "Si_O_Si_bridges": 44, "oxygens_on_one_Si": 8, "O_O_bonds": 0}, "structure_from_the_learned_potentials": {"cell_angstrom": [10.5, 10.5, 29.0], "elements": "Si Si O O Si O Si O Si Si O O O O O O Si O O Si O O Si O O O O O Si O O O O Si O O Si Si O O Si O Si Si O O Si Si O O O O O O Si O O O O O O O Si O O Si O Si Si O O Si O O O Hf Hf O Hf Hf O Hf Hf O O O O O O Hf O O O O O O O O O Hf Hf O O O Hf Hf O O O Hf O O O O Hf O Hf O O Hf Hf O Hf Hf Hf Hf O O O O O Hf O Hf O O O O O Hf O O O Hf Y O B O O O Y O Y O O O O B O O Y Y O Y", "tags": "10101111000111100010000110110000000110011110001110101001110001100001000111221222111212212211122122212112111212222121112212112121112222112121112211111111111111111111", "positions_angstrom": [[1.138, 3.059, 12.33], [3.743, 7.962, 6.309], [9.67, 8.064, 14.299], [6.683, 7.696, 8.204], [9.702, 4.831, 11.022], [1.215, 7.888, 9.601], [7.452, 8.579, 10.947], [2.702, 5.608, 9.349], [7.82, 4.75, 7.362], [2.595, 2.684, 7.638], [5.491, 1.182, 6.475], [2.412, 10.499, 12.614], [3.719, 6.018, 12.015], [3.299, 9.45, 19.259], [6.569, 9.724, 10.198], [7.615, 5.301, 8.88], [2.109, 6.927, 8.618], [10.08, 1.79, 8.475], [6.678, 7.106, 10.592], [6.416, 6.373, 9.088], [4.412, 10.348, 8.437], [3.906, 3.559, 7.958], [4.159, 0.345, 6.901], [10.269, 10.056, 12.652], [7.716, 8.897, 12.554], [9.396, 4.462, 7.198], [4.815, 0.1, 13.672], [4.536, 0.612, 10.999], [6.806, 7.455, 6.592], [1.114, 6.364, 7.486], [6.284, 1.548, 8.972], [2.072, 2.208, 9.075], [2.573, 7.153, 5.457], [4.028, 4.717, 9.078], [5.128, 5.672, 8.426], [10.242, 3.873, 9.794], [10.066, 7.744, 9.669], [6.64, 1.864, 7.406], [7.368, 5.939, 6.336], [2.702, 3.486, 12.399], [1.007, 0.393, 13.346], [0.781, 2.033, 13.576], [8.986, 9.383, 13.501], [9.496, 8.738, 6.664], [3.752, 9.564, 6.009], [1.523, 3.654, 6.965], [4.035, 10.263, 12.322], [0.523, 2.464, 9.592], [4.492, 4.109, 10.52], [0.493, 5.216, 5.269], [0.298, 4.43, 12.219], [6.892, 3.44, 7.129], [0.953, 10.396, 14.891], [9.544, 8.254, 8.225], [1.056, 6.641, 5.894], [9.916, 6.283, 10.336], [9.024, 8.635, 10.526], [0.735, 2.001, 11.138], [3.296, 7.754, 7.873], [2.926, 1.389, 6.748], [8.011, 1.134, 7.009], [3.409, 7.661, 14.034], [4.016, 4.404, 12.067], [10.473, 7.84, 5.712], [5.292, 7.533, 5.976], [9.605, 1.288, 6.981], [10.063, 10.273, 6.599], [5.446, 0.293, 9.665], [0.107, 3.94, 6.261], [7.954, 8.522, 6.122], [10.096, 2.412, 5.872], [4.329, 7.334, 12.747], [10.462, 5.764, 20.009], [2.606, 8.768, 16.498], [1.817, 3.95, 21.914], [8.537, 0.449, 23.296], [2.066, 5.354, 17.253], [4.535, 7.454, 21.721], [3.29, 0.451, 23.305], [5.951, 2.2, 22.195], [5.333, 5.684, 19.878], [4.313, 7.546, 19.537], [1.758, 2.434, 18.272], [9.788, 3.953, 21.71], [0.313, 3.825, 17.936], [9.786, 0.452, 21.714], [4.586, 2.204, 23.672], [0.525, 9.192, 20.021], [4.536, 0.455, 21.718], [0.704, 5.701, 22.196], [3.4, 1.906, 19.278], [0.84, 6.36, 15.95], [7.815, 6.991, 18.936], [9.785, 7.452, 21.711], [1.816, 7.453, 21.916], [5.243, 1.578, 15.494], [9.834, 2.204, 23.67], [7.394, 9.202, 23.72], [7.393, 5.697, 23.725], [9.524, 7.612, 19.611], [5.951, 9.201, 22.198], [5.538, 3.701, 17.83], [2.519, 3.304, 16.602], [2.143, 2.201, 23.731], [1.682, 8.913, 18.163], [9.744, 0.439, 19.464], [8.733, 5.281, 17.094], [2.144, 9.202, 23.73], [2.704, 4.349, 19.007], [3.288, 7.451, 23.307], [7.066, 0.451, 21.904], [4.536, 3.958, 21.72], [1.816, 0.451, 21.917], [7.712, 4.193, 18.988], [0.703, 2.201, 22.199], [8.557, 2.054, 19.708], [9.328, 6.927, 16.003], [7.508, 7.633, 16.31], [9.835, 9.197, 23.67], [8.54, 7.447, 23.297], [9.648, 3.942, 19.577], [7.392, 2.198, 23.719], [4.687, 0.408, 19.632], [6.748, 5.658, 17.835], [0.702, 9.2, 22.199], [4.491, 3.798, 19.59], [7.066, 3.951, 21.905], [5.548, 9.666, 15.765], [5.976, 0.611, 18.172], [5.684, 9.09, 20.045], [7.062, 7.449, 21.912], [3.288, 3.951, 23.306], [9.835, 5.698, 23.667], [8.539, 3.948, 23.295], [2.495, 7.039, 18.643], [8.485, 9.406, 19.624], [4.586, 5.702, 23.682], [0.784, 0.573, 17.914], [2.143, 5.702, 23.726], [7.205, 2.252, 18.228], [3.636, 5.706, 16.22], [5.384, 7.398, 17.873], [4.588, 9.204, 23.676], [5.949, 5.699, 22.203], [4.609, 3.649, 15.673], [5.763, 6.994, 13.439], [5.227, 0.293, 15.043], [8.558, 10.466, 14.608], [5.816, 2.229, 20.101], [8.831, 5.002, 14.845], [7.05, 9.175, 17.871], [5.1, 4.107, 13.242], [5.057, 7.481, 15.626], [8.357, 3.031, 16.332], [8.548, 0.62, 17.622], [6.236, 5.286, 15.812], [10.228, 8.025, 17.667], [8.622, 4.355, 16.045], [4.263, 8.692, 11.849], [8.276, 4.725, 11.735], [9.729, 1.133, 15.885], [1.539, 8.2, 14.812], [0.547, 2.26, 20.049], [7.05, 5.216, 13.447]]}, "structure_after_r2SCAN": {"cell_angstrom": [10.5, 10.5, 29.0], "elements": "Si Si O O Si O Si O Si Si O O O O O O Si O O Si O O Si O O O O O Si O O O O Si O O Si Si O O Si O Si Si O O Si Si O O O O O O Si O O O O O O O Si O O Si O Si Si O O Si O O O Hf Hf O Hf Hf O Hf Hf O O O O O O Hf O O O O O O O O O Hf Hf O O O Hf Hf O O O Hf O O O O Hf O Hf O O Hf Hf O Hf Hf Hf Hf O O O O O Hf O Hf O O O O O Hf O O O Hf Y O B O O O Y O Y O O O O B O O Y Y O Y", "tags": "10101111000111100010000110110000000110011110001110101001110001100001000111221222111212212211122122212112111212222121112212112121112222112121112211111111111111111111", "positions_angstrom": [[1.06, 3.034, 12.312], [3.743, 7.962, 6.309], [9.552, 8.018, 14.101], [6.683, 7.696, 8.204], [9.679, 4.818, 10.988], [1.21, 7.886, 9.6], [7.403, 8.57, 10.895], [2.699, 5.6, 9.332], [7.82, 4.75, 7.362], [2.595, 2.684, 7.638], [5.491, 1.182, 6.475], [2.308, 10.466, 12.469], [3.611, 5.959, 11.875], [3.146, 9.414, 18.957], [6.538, 9.711, 10.139], [7.615, 5.301, 8.88], [2.109, 6.927, 8.618], [10.08, 1.79, 8.475], [6.637, 7.09, 10.582], [6.416, 6.373, 9.088], [4.412, 10.348, 8.437], [3.906, 3.559, 7.958], [4.159, 0.345, 6.901], [10.158, 10.057, 12.514], [7.6, 8.915, 12.483], [9.396, 4.462, 7.198], [4.698, -0.056, 13.55], [4.504, 0.624, 10.954], [6.806, 7.455, 6.592], [1.114, 6.364, 7.486], [6.284, 1.548, 8.972], [2.072, 2.208, 9.075], [2.573, 7.153, 5.457], [4.028, 4.717, 9.078], [5.128, 5.672, 8.426], [10.281, 3.894, 9.765], [10.06, 7.734, 9.666], [6.64, 1.864, 7.406], [7.368, 5.939, 6.336], [2.629, 3.446, 12.353], [0.913, 0.35, 13.224], [0.706, 1.988, 13.536], [8.894, 9.377, 13.386], [9.496, 8.738, 6.664], [3.752, 9.564, 6.009], [1.523, 3.654, 6.965], [3.924, 10.206, 12.185], [0.523, 2.47, 9.577], [4.473, 4.037, 10.482], [0.493, 5.216, 5.269], [0.23, 4.406, 12.22], [6.892, 3.44, 7.129], [0.838, 10.307, 14.746], [9.544, 8.254, 8.225], [1.056, 6.641, 5.894], [9.927, 6.286, 10.352], [8.981, 8.598, 10.507], [0.667, 1.98, 11.116], [3.296, 7.754, 7.873], [2.926, 1.389, 6.748], [8.011, 1.134, 7.009], [3.287, 7.637, 13.818], [3.932, 4.358, 11.991], [10.473, 7.84, 5.712], [5.292, 7.533, 5.976], [9.605, 1.288, 6.981], [10.063, 10.273, 6.599], [5.435, 0.302, 9.647], [0.107, 3.94, 6.261], [7.954, 8.522, 6.122], [10.096, 2.412, 5.872], [4.216, 7.305, 12.549], [10.304, 5.716, 19.722], [2.486, 8.668, 16.246], [1.621, 3.908, 21.632], [8.34, 0.407, 23.014], [1.916, 5.306, 17.006], [4.339, 7.413, 21.439], [3.094, 0.409, 23.024], [5.755, 2.158, 21.913], [5.151, 5.64, 19.6], [4.141, 7.512, 19.266], [1.605, 2.386, 18.011], [9.591, 3.911, 21.428], [0.121, 3.727, 17.632], [9.59, 0.41, 21.432], [4.39, 2.162, 23.39], [0.372, 9.148, 19.748], [4.34, 0.413, 21.436], [0.507, 5.659, 21.914], [3.248, 1.859, 19.002], [0.691, 6.292, 15.704], [7.657, 6.969, 18.677], [9.589, 7.41, 21.429], [1.62, 7.411, 21.634], [5.088, 1.52, 15.291], [9.638, 2.162, 23.388], [7.198, 9.16, 23.438], [7.197, 5.655, 23.443], [9.368, 7.576, 19.34], [5.755, 9.159, 21.916], [5.373, 3.647, 17.584], [2.37, 3.254, 16.35], [1.947, 2.159, 23.449], [1.533, 8.886, 17.887], [9.581, 0.399, 19.196], [8.57, 5.239, 16.902], [1.948, 9.16, 23.448], [2.511, 4.282, 18.759], [3.092, 7.409, 23.025], [6.869, 0.409, 21.622], [4.34, 3.916, 21.438], [1.62, 0.409, 21.635], [7.523, 4.153, 18.788], [0.507, 2.159, 21.917], [8.396, 2.019, 19.458], [9.182, 6.874, 15.804], [7.369, 7.592, 16.044], [9.639, 9.155, 23.388], [8.344, 7.406, 23.015], [9.476, 3.902, 19.292], [7.196, 2.157, 23.437], [4.527, 0.362, 19.356], [6.577, 5.619, 17.629], [0.506, 9.158, 21.917], [4.31, 3.745, 19.323], [6.87, 3.909, 21.623], [5.435, 9.616, 15.649], [5.837, 0.573, 17.925], [5.512, 9.05, 19.775], [6.866, 7.407, 21.63], [3.092, 3.909, 23.024], [9.638, 5.656, 23.385], [8.343, 3.906, 23.013], [2.326, 6.993, 18.393], [8.336, 9.364, 19.372], [4.389, 5.66, 23.4], [0.646, 0.513, 17.644], [1.946, 5.66, 23.444], [7.038, 2.212, 17.992], [3.486, 5.659, 15.996], [5.229, 7.353, 17.628], [4.391, 9.162, 23.394], [5.752, 5.657, 21.921], [4.465, 3.595, 15.457], [5.644, 6.976, 13.242], [5.099, 0.218, 14.9], [8.467, 10.455, 14.488], [5.642, 2.19, 19.834], [8.707, 4.93, 14.658], [6.901, 9.142, 17.605], [5.018, 4.077, 13.15], [4.911, 7.442, 15.412], [8.168, 2.99, 16.135], [8.417, 0.589, 17.395], [6.102, 5.255, 15.607], [10.083, 7.988, 17.401], [8.464, 4.305, 15.86], [4.13, 8.653, 11.635], [8.227, 4.687, 11.628], [9.652, 1.145, 15.716], [1.397, 8.101, 14.57], [0.382, 2.222, 19.77], [6.946, 5.201, 13.294]]}, "run_times": ["melt and quench of 2 cells with the learned potential PET-MAD, 64 runs (164 atoms): 1,966 to 5,581 s each on 4 vCPUs (AMD EPYC, Intel Xeon).", "r²SCAN relaxation, 127 runs (164 atoms): 121 to 955 s each on 16 vCPUs (AMD EPYC, Intel Xeon).", "HSE06 single point, 4 runs (164 atoms): 541 to 671 s each on 16 vCPUs (AMD EPYC)."]}